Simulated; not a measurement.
{"material": "amorphous SiO₂/largely crystalline HfO₂ with an oxide layer of 50% Gd and 50% Ho", "family": "dipole layers between amorphous silica and largely crystalline hafnia", "design": {"dopant": "Ho", "codopant": "Gd", "share": 50}, "added_cations_1e14_per_cm2": {"Gd": 3.63, "Ho": 3.63}, "method": "Learned potentials made this structure. NEP89 quenched the two films, and PET-MAD relaxed them, and then, with every mass set to 25 u, melted the middle of the stack at 5000 K, held it at 3200 K for 4.5 ps, cooled it to 1400 K in 9 ps and then to 100 K, and relaxed it. r²SCAN in VASP at 420 eV (PAW, Γ point, dipole correction) then relaxed it for up to 12 steps, towards 0.12 eV/Å. Atoms tagged 0 stayed where the potentials put them, and those tagged 2 moved as one body. A threshold shift is the vacuum step of a blank, which is the same stack with a layer of HfO₂, less this stack's. The learned potential is poor for open 4f shells, so it melted Y in place of Gd, and only the DFT relaxation tells the two apart. There Gd is trivalent, with its 4f electrons held in the core, so their levels are left out of the gap. The learned potential is poor for open 4f shells, so it melted Y in place of Ho, and only the DFT relaxation tells the two apart. There Ho is trivalent, with its 4f electrons held in the core, so their levels are left out of the gap. Our DFT code has no PAW file of Eu, Gd or Yb with 4f in the core, so VASP calculated these cells. The undoped ones are our DFT code's.", "check_against_measurements": "This method missed its check: for six elements, differences between mean shifts were 0.32 V off, where 0.25 was allowed and predicting no change gives 0.44. That supports a large change's direction, and not its size. The other quantities are unchecked. Measured with Gd alone, in other stacks: about −0.35 V from a cap of unknown dose, though +0.11 V without the gate's silicon overlayer (Caraveo-Frescas et al., Applied Physics Letters, 2012). No measured shift was compared for Ho.", "limits": "There is no silicon channel, gate metal or fixed charge, and the layer was put at the interface by hand. The potentials have no explicit long-range electrostatics. PET-MAD's energies favour large dipoles more than r²SCAN's do, so it probably exaggerates differences between layers. The slab's free faces can set its gap. The melt's height is fixed by an assumed volume for each oxide, which the added thickness mostly repeats.", "note": "This is one small glass. Its step scatters from glass to glass by 0.6 to 1.2 V, depending on the layer, so only the mean of many is a prediction. A state's shares are of its weight inside VASP's PAW spheres, and another division would give other shares.", "caution": "Some of these results are doubtful; see the notes after them.", "zero_of_the_shifts": "The blank only adds HfO₂ to HfO₂, which should shift nothing, yet its vacuum step lies 0.26 ± 0.05 V from that of the stack with no layer, for an unknown cause. So the zero of these shifts is unsure by about that much, and those from the blank were mostly more negative than the measured ones.", "threshold_shift_of_all_cells_V": {"mean": -0.358, "standard_error": 0.07, "cells": 127, "mean_from_the_stack_with_no_layer": -0.099}, "r2SCAN": {"vacuum_step_hafnia_less_silica_eV": -1.099, "slab_gap_eV": 3.927, "highest_filled_state_shares": {"O": 0.94, "Si": 0.0, "Hf": 0.05, "Ho": 0.01, "Gd": 0.0}, "lowest_empty_state_shares": {"O": 0.19, "Si": 0.0, "Hf": 0.81, "Ho": 0.0, "Gd": 0.0}, "threshold_shift_V": -0.576, "largest_force_left_eV_per_angstrom": 0.258, "dopants": {"Gd": {"effective_coordination_number": 4.97, "oxygen_bond_angstrom": 2.271, "share_of_its_oxygens_on_Si": 0.31, "share_of_its_oxygens_on_Hf": 0.56}, "Ho": {"effective_coordination_number": 5.11, "oxygen_bond_angstrom": 2.241, "share_of_its_oxygens_on_Si": 0.45, "share_of_its_oxygens_on_Hf": 0.65}}, "Si_O_Si_bridges": 41, "oxygens_on_one_Si": 14, "O_O_bonds": 0}, "structure_from_the_learned_potentials": {"cell_angstrom": [10.5, 10.5, 29.0], "elements": "O O O Si O O O Si Si Si O O O O Si O O O O O O O O O O Si Si O O O Si Si O Si O O Si O O O Si Si Si O Si O O Si O O O O O O O O Si O Si O O Si Si O Si O Si Si O Si O O O Hf O O Hf O O Hf O O O Hf O O Hf Hf Hf O O Hf Hf O O O Hf Hf O O O O O O O Hf O Hf Hf Hf O O O O O O O Hf O O Hf O O Hf O Hf O O O Hf Hf O Hf O O O O O O O O Hf Hf O O Ho O Ho O Gd Ho Gd O Ho O Gd O O Gd O O O O O", "tags": "10011101101011011000001010011010111000100000101001110010001011000011011122122111111212222111221121222212211112121222111122112111111121211222212111111111111111111111", "positions_angstrom": [[0.172, 10.326, 17.169], [8.244, 7.063, 5.068], [1.873, 1.411, 6.887], [1.888, 3.521, 11.358], [1.558, 4.925, 12.09], [2.326, 6.321, 10.063], [1.326, 9.439, 7.156], [7.274, 7.401, 10.226], [9.904, 2.669, 9.537], [7.905, 9.722, 8.363], [7.996, 2.524, 15.668], [9.821, 8.393, 6.346], [8.18, 7.334, 11.58], [2.569, 2.44, 15.213], [4.308, 3.884, 6.276], [0.778, 2.956, 10.342], [6.437, 1.096, 12.071], [9.495, 9.501, 8.693], [7.973, 9.884, 5.153], [5.726, 4.216, 5.553], [7.394, 2.097, 5.42], [3.8, 10.243, 7.381], [7.51, 2.273, 19.328], [7.485, 3.846, 7.469], [7.601, 6.163, 9.19], [7.238, 3.66, 5.857], [0.405, 1.994, 6.636], [1.102, 0.486, 14.172], [5.558, 3.024, 10.262], [1.698, 5.361, 7.623], [4.829, 7.585, 11.945], [2.68, 9.256, 8.004], [3.186, 3.791, 10.416], [3.344, 10.151, 11.034], [1.936, 2.481, 12.612], [7.784, 0.582, 7.482], [1.443, 4.853, 6.092], [3.001, 4.612, 5.582], [10.452, 2.728, 14.45], [8.394, 4.509, 5.078], [8.338, 4.94, 8.327], [3.43, 1.327, 7.277], [1.965, 6.646, 8.562], [0.536, 7.417, 8.619], [0.044, 8.719, 16.867], [4.382, 4.26, 7.88], [9.192, 4.136, 9.42], [0.031, 8.687, 7.749], [7.431, 8.528, 7.325], [2.692, 9.725, 9.602], [4.576, 9.153, 11.528], [8.999, 6.178, 14.024], [0.649, 3.451, 6.0], [0.347, 5.81, 5.289], [7.206, 8.998, 9.7], [4.195, 2.248, 6.189], [9.213, 5.822, 5.604], [9.158, 5.789, 7.231], [2.313, 9.939, 13.745], [9.852, 1.128, 5.756], [3.471, 6.794, 12.245], [1.416, 2.119, 14.114], [8.248, 0.815, 5.929], [3.086, 7.684, 7.943], [8.273, 8.459, 5.909], [10.147, 2.132, 8.032], [1.978, 6.438, 11.652], [4.264, 3.339, 9.285], [3.798, 1.894, 8.749], [5.239, 2.129, 11.643], [0.833, 7.427, 12.097], [5.769, 6.911, 10.787], [9.167, 1.025, 21.656], [5.244, 9.862, 22.357], [4.128, 7.93, 18.114], [3.97, 2.719, 23.555], [5.443, 6.182, 22.044], [9.71, 7.902, 18.04], [9.462, 7.915, 21.205], [2.983, 3.527, 19.682], [3.774, 6.223, 16.011], [9.65, 5.788, 19.773], [10.302, 10.297, 19.698], [2.863, 7.745, 23.301], [6.843, 7.511, 18.019], [1.075, 4.395, 21.862], [5.337, 2.649, 22.014], [7.797, 0.982, 23.193], [0.406, 6.391, 21.844], [1.392, 7.746, 17.069], [1.97, 4.811, 18.43], [5.914, 9.406, 18.156], [2.623, 4.398, 23.164], [3.424, 9.7, 23.75], [8.994, 3.738, 21.246], [7.113, 6.839, 20.979], [0.005, 2.593, 22.121], [1.378, 0.924, 18.562], [6.043, 8.13, 22.846], [6.892, 5.97, 23.542], [3.83, 4.302, 21.519], [6.358, 4.368, 21.637], [8.355, 10.291, 13.641], [8.757, 9.503, 23.155], [1.169, 8.34, 22.392], [0.61, 6.242, 18.402], [5.06, 9.363, 20.043], [3.337, 8.255, 16.168], [8.917, 3.849, 19.042], [8.018, 7.604, 22.716], [4.798, 2.587, 19.955], [9.166, 2.652, 23.674], [9.938, 4.874, 17.342], [1.492, 2.728, 23.727], [1.594, 6.154, 23.605], [1.147, 0.736, 22.186], [7.802, 10.42, 17.334], [8.239, 7.519, 19.442], [7.639, 9.412, 19.689], [6.688, 5.04, 15.137], [10.255, 9.832, 21.593], [3.897, 7.772, 21.643], [5.202, 9.132, 16.082], [4.114, 1.003, 16.095], [6.181, 0.039, 23.932], [5.812, 2.843, 18.304], [5.892, 1.075, 14.973], [1.415, 2.375, 20.153], [9.04, 1.639, 10.388], [3.237, 8.44, 19.789], [6.293, 3.026, 14.622], [4.523, 4.528, 18.313], [7.929, 4.296, 23.04], [2.169, 8.529, 14.487], [6.46, 0.921, 21.628], [1.598, 6.986, 20.086], [2.174, 9.912, 12.122], [6.691, 2.735, 23.523], [9.322, 6.028, 23.052], [3.847, 0.923, 21.679], [4.048, 6.01, 23.563], [8.581, 0.613, 19.018], [2.723, 1.118, 23.325], [2.833, 2.27, 17.932], [4.986, 3.091, 16.269], [8.509, 1.68, 12.395], [2.806, 10.204, 16.854], [3.046, 4.194, 16.577], [2.297, 10.073, 19.621], [9.114, 4.364, 15.318], [9.056, 0.547, 15.644], [7.198, 5.759, 12.986], [5.338, 0.873, 17.772], [5.989, 9.927, 13.654], [5.765, 7.641, 13.272], [9.705, 8.042, 13.276], [3.988, 1.121, 11.242], [3.76, 0.05, 14.156], [5.772, 5.911, 17.015], [9.817, 8.721, 15.442], [5.058, 3.101, 12.933], [7.787, 3.596, 13.167], [9.906, 2.139, 18.379], [7.239, 4.459, 18.11]]}, "structure_after_r2SCAN": {"cell_angstrom": [10.5, 10.5, 29.0], "elements": "O O O Si O O O Si Si Si O O O O Si O O O O O O O O O O Si Si O O O Si Si O Si O O Si O O O Si Si Si O Si O O Si O O O O O O O O Si O Si O O Si Si O Si O Si Si O Si O O O Hf O O Hf O O Hf O O O Hf O O Hf Hf Hf O O Hf Hf O O O Hf Hf O O O O O O O Hf O Hf Hf Hf O O O O O O O Hf O O Hf O O Hf O Hf O O O Hf Hf O Hf O O O O O O O O Hf Hf O O Ho O Ho O Gd Ho Gd O Ho O Gd O O Gd O O O O O", "tags": "10011101101011011000001010011010111000100000101001110010001011000011011122122111111212222111221121222212211112121222111122112111111121211222212111111111111111111111", "positions_angstrom": [[0.243, 10.256, 16.865], [8.244, 7.063, 5.068], [1.873, 1.411, 6.887], [1.959, 3.537, 11.256], [1.636, 4.887, 12.095], [2.346, 6.263, 10.038], [1.326, 9.439, 7.156], [7.208, 7.423, 10.137], [9.986, 2.73, 9.526], [7.905, 9.722, 8.363], [7.932, 2.402, 15.381], [9.821, 8.393, 6.346], [8.132, 7.382, 11.464], [2.406, 2.468, 14.996], [4.308, 3.884, 6.276], [0.934, 3.149, 10.088], [6.474, 1.122, 12.055], [9.495, 9.501, 8.693], [7.973, 9.884, 5.153], [5.726, 4.216, 5.553], [7.394, 2.097, 5.42], [3.8, 10.243, 7.381], [7.451, 2.342, 19.081], [7.485, 3.846, 7.469], [7.552, 6.16, 9.143], [7.238, 3.66, 5.857], [0.405, 1.994, 6.636], [0.991, 0.453, 14.019], [5.655, 2.958, 10.151], [1.698, 5.361, 7.623], [4.799, 7.604, 11.89], [2.68, 9.256, 8.004], [3.335, 3.817, 10.442], [3.347, 10.166, 10.992], [1.866, 2.373, 12.384], [7.784, 0.582, 7.482], [1.443, 4.853, 6.092], [3.001, 4.612, 5.582], [10.32, 2.686, 14.092], [8.394, 4.509, 5.078], [8.338, 4.94, 8.327], [3.43, 1.327, 7.277], [1.965, 6.646, 8.562], [0.536, 7.417, 8.619], [0.071, 8.648, 16.629], [4.382, 4.26, 7.88], [9.193, 4.157, 9.423], [0.031, 8.687, 7.749], [7.431, 8.528, 7.325], [2.694, 9.731, 9.576], [4.578, 9.176, 11.49], [8.946, 6.138, 13.812], [0.649, 3.451, 6.0], [0.347, 5.81, 5.289], [7.139, 9.034, 9.658], [4.195, 2.248, 6.189], [9.213, 5.822, 5.604], [9.158, 5.789, 7.231], [2.198, 9.888, 13.636], [9.852, 1.128, 5.756], [3.439, 6.837, 12.216], [1.3, 2.079, 13.876], [8.248, 0.815, 5.929], [3.086, 7.684, 7.943], [8.273, 8.459, 5.909], [10.147, 2.132, 8.032], [1.974, 6.413, 11.616], [4.322, 3.33, 9.258], [3.798, 1.894, 8.749], [5.284, 2.115, 11.548], [0.786, 7.38, 11.956], [5.707, 6.935, 10.699], [9.176, 0.943, 21.3], [5.252, 9.78, 22.001], [4.124, 7.806, 17.811], [3.978, 2.637, 23.198], [5.452, 6.1, 21.688], [9.765, 7.851, 17.833], [9.483, 7.84, 20.882], [2.976, 3.448, 19.354], [3.708, 6.212, 15.712], [9.666, 5.722, 19.478], [10.248, 10.257, 19.361], [2.872, 7.663, 22.945], [6.879, 7.551, 17.74], [1.084, 4.313, 21.505], [5.346, 2.567, 21.658], [7.806, 0.9, 22.836], [0.414, 6.31, 21.488], [1.414, 7.673, 16.81], [1.966, 4.733, 18.132], [5.909, 9.401, 17.847], [2.632, 4.316, 22.808], [3.433, 9.618, 23.393], [9.011, 3.656, 20.913], [7.119, 6.742, 20.636], [0.013, 2.511, 21.765], [1.358, 0.816, 18.302], [6.051, 8.049, 22.49], [6.9, 5.888, 23.185], [3.838, 4.22, 21.162], [6.366, 4.286, 21.281], [8.253, 10.246, 13.604], [8.766, 9.422, 22.798], [1.177, 8.258, 22.035], [0.624, 6.174, 18.123], [5.015, 9.329, 19.698], [3.349, 8.226, 15.898], [8.911, 3.814, 18.726], [8.027, 7.522, 22.36], [4.783, 2.524, 19.624], [9.174, 2.57, 23.318], [9.98, 4.783, 17.084], [1.501, 2.646, 23.37], [1.602, 6.072, 23.249], [1.156, 0.654, 21.83], [7.759, 10.403, 17.258], [8.25, 7.492, 19.156], [7.653, 9.341, 19.562], [6.655, 4.981, 14.922], [10.263, 9.75, 21.236], [3.905, 7.69, 21.286], [5.259, 9.011, 15.85], [3.976, 1.062, 15.95], [6.189, -0.043, 23.576], [5.804, 2.854, 18.004], [5.704, 1.09, 14.801], [1.402, 2.29, 19.83], [9.245, 1.721, 10.496], [3.23, 8.361, 19.463], [6.218, 2.984, 14.417], [4.498, 4.505, 18.053], [7.938, 4.214, 22.683], [1.992, 8.474, 14.347], [6.469, 0.839, 21.271], [1.622, 6.886, 19.776], [2.139, 9.897, 12.02], [6.699, 2.653, 23.166], [9.33, 5.946, 22.696], [3.855, 0.841, 21.322], [4.057, 5.928, 23.207], [8.463, 0.626, 19.0], [2.731, 1.037, 22.969], [2.826, 2.19, 17.624], [4.902, 3.127, 16.015], [8.575, 1.681, 12.448], [2.844, 10.127, 16.731], [3.013, 4.223, 16.28], [2.192, 9.938, 19.394], [9.024, 4.332, 15.097], [8.981, 0.455, 15.582], [7.124, 5.716, 12.787], [5.328, 0.884, 17.492], [5.98, 9.912, 13.582], [5.735, 7.638, 13.207], [9.637, 8.058, 13.115], [4.021, 1.115, 11.191], [3.639, -0.06, 14.121], [5.732, 5.96, 16.756], [9.698, 8.643, 15.29], [5.003, 3.149, 12.767], [7.729, 3.572, 12.984], [9.804, 2.031, 18.118], [7.259, 4.449, 17.75]]}, "notes_on_the_results": {"known_limit": "Where our DFT code holds a lanthanide's 4f shell in the core, it uses pslibrary's PAW files with an added f projector. That projector was set by agreement with VASP, so a repeat in VASP isn't wholly independent. "}, "run_times": ["melt and quench of 2 cells with the learned potential PET-MAD, 64 runs (164 atoms): 2,110 to 5,670 s each on 4 vCPUs (AMD EPYC, Intel Xeon).", "r²SCAN relaxation in VASP, 128 runs (164 atoms): 1,532 to 10,243 s each on 16 vCPUs (AMD EPYC, Intel Xeon).", "HSE06 single point in VASP, 4 runs (164 atoms): 1,679 to 2,540 s each on 16 vCPUs (AMD EPYC, Intel Xeon)."]}